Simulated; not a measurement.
{"title": "Diffusion of Os through NiSi₂, by Ni vacancies", "series": ["Guests in NiSi₂, on the Ni site", "Os in silicides, on a metal's site"], "method": "Plane-wave PAW DFT in our DFT code, in a neutral periodic cell of the ideal crystal, of fixed size, at 0 K, with no zero-point energy or spin–orbit coupling. The learned potential PET-MAD-S 1.6 proposed starting structures, and gives none of the values. r²SCAN relaxed them with quicker settings: a 2×2×2 k-mesh, a smearing of 0.2 eV, coarser grids, larger cores for a host's late metals, and plane waves that fade out around 390 eV. r²SCAN's energies are single points at those structures, on a 5×5×5 mesh (interpolated from a coarser one) with that cutoff at 570 eV and a search for lower electronic and magnetic states, and are extrapolated from a smearing of 0.1 eV to none. PBEsol, RPBE and optB86b-vdW gave single points on the coarse mesh, with spin only where r²SCAN has moments and with those structures stretched to each one's own lattice, and take r²SCAN's correction for the mesh.", "search": "The potential found 29 forms and tried 116 paths between them. r²SCAN then made 31 relaxations, screened the saddles that could matter by single points, and made 25 climbing-image elastic bands, from bent starts. No saddle's vibrations were calculated. The search allows one vacancy, within 6.9 Å of the guest, and at most one host atom on a wrong site, so it leaves out clusters of vacancies. This is diffusion through the perfect lattice, while in a real film grain boundaries are often much faster.", "definitions": "The migration barrier is the highest saddle of the lowest path found on which the guest can travel without end, over the defect's lowest form. The pair has to travel as a whole, so the vacancy must also get round the guest, or leave it and come back. A binding energy is positive where the two attract. The activation energies are the highest saddle over the lone guest on its site, with and without the cost of making the vacancy, and hold at low temperature while few guests are paired. But where a vacancy costs less than the binding energy, most guests on these sites are paired in equilibrium, so the one with equilibrium vacancies counts from the pair, and equals the migration barrier. Clusters aren't allowed for. A guest that prefers another sort of site has to pay that difference too. A removed host atom goes to a reservoir at either of two limits. Each is where the host meets that pure element (face-centred cubic Ni; diamond-cubic Si) or, if that comes first, where the other element's vacancies cost nothing. Each method has its own limits, which are named as in r²SCAN. These are outer bounds, which ignore antisites, the host's other compounds and any that the guest would form. A relaxation volume is by how much the defect would swell a free crystal, and directions are on the conventional cell's three axes.", "known_errors": "Against measurements, the main method's activation energies with equilibrium vacancies, taken at a pure element's chemical potential or midway between the two and not at these records' narrower limits, were 51% off on average (2.25 eV, and at worst 101% too high, for Mo in MoSi₂) for 10 cases in TiC, ZrC, NbC, NiAl, MoSi₂, TiSi₂, CoSi₂ and TiN, and 9 were too high. That misses our mark for the values. The other functionals erred alike. The cell's size and the search's limits explain a part. The rest, which wasn't tested, is probably that real samples are off stoichiometry, and diffuse by clusters of defects or along boundaries. So diffusion in a real film may be many decades faster. The barrier wasn't checked apart from the other terms. In tests, a final mesh 1.6 times as dense moved 9 barriers by 0.01 eV on average (0.4% of their size, and 0.03 eV at most), and 21 vacancies' formation energies by 0.03 eV on average (1.4% of their size, and 0.13 eV at most). Cells of twice the size moved 14 barriers by 0.09 eV on average (3.0% of their size, and 0.39 eV at most), and 12 vacancies' formation energies by 0.07 eV on average (2.3% of their size, and 0.29 eV at most). VASP in our DFT code's place moved 7 barriers by 0.01 eV on average (0.3% of their size, and 0.02 eV at most), and 4 vacancies' formation energies by 0.01 eV on average (0.3% of their size, and 0.02 eV at most). The search can miss a lower path or form. Of 53 routes that a test searched again, twice as hard and with other potentials, 4 ended with a saddle or a resting form over 0.1 eV lower, and 2 with one that much higher, by up to 23% of the barrier. Binding energies are less sure in proportion. The denser mesh moved 7 of them by 0.03 eV on average (9% of their size, and 0.06 eV at most), and the larger cells moved 10 by 0.04 eV (10%, and 0.14 eV at most).", "host": {"name": "NiSi₂", "structure": "fluorite", "space_group": "Fm-3m (225)", "r²SCAN lattice constants, Å": [5.386, 5.386, 5.386], "r²SCAN bulk modulus, GPa": 161, "supercell": "192 sites, at least 15.23 Å from their images", "formation energy, eV per atom": {"r²SCAN": -0.35, "PBEsol": -0.45, "RPBE": -0.31, "optB86b-vdW": -0.33}, "r²SCAN mean Bader charges, e": {"Ni": -0.97, "Si": 0.49}, "r²SCAN chemical potentials, in eV from the pure elements'": {"Ni-rich (where Si vacancies cost nothing)": {"Ni": -0.71, "Si": -0.17}, "Si-rich": {"Ni": -1.05, "Si": 0.0}}}, "values": {"migration barrier, eV": {"PBEsol": 4.42, "RPBE": 3.95, "optB86b-vdW": 4.11}, "vacancy's formation energy, eV": {"against pure Ni": {"r²SCAN": 2.5, "PBEsol": 2.41, "RPBE": 2.22, "optB86b-vdW": 2.18}, "Ni-rich (where Si vacancies cost nothing)": {"r²SCAN": 1.78, "PBEsol": 2.41, "RPBE": 2.22, "optB86b-vdW": 2.18}, "Si-rich": {"r²SCAN": 1.45, "PBEsol": 1.05, "RPBE": 1.28, "optB86b-vdW": 1.2}}, "activation energy with equilibrium vacancies, eV": {"Ni-rich (where Si vacancies cost nothing)": {"PBEsol": 6.8, "RPBE": 6.15, "optB86b-vdW": 6.27}, "Si-rich": {"PBEsol": 5.45, "RPBE": 5.21, "optB86b-vdW": 5.29}}, "binding energy of the lowest pair, eV": {"r²SCAN": 0.03, "PBEsol": 0.02, "RPBE": 0.03, "optB86b-vdW": 0.02}, "activation energy at a fixed concentration of vacancies, eV": {"PBEsol": 4.4, "RPBE": 3.93, "optB86b-vdW": 4.09}, "r²SCAN binding energy of a pair 6.6 Å apart, eV": -0.01, "the path's highest hop that moves the guest": {"in which": "the guest moves 2.0 Å", "its top over the lowest pair, eV": {"PBEsol": 4.42, "RPBE": 3.95, "optB86b-vdW": 4.11}}, "directions": "That barrier is for travel in all three dimensions."}, "rates": {"about": "Each is log₁₀ of a rate in s⁻¹, as ν exp(−E/kT) with that functional's energy. ν is 4.2 THz, the frequency in a sine-shaped well of the limiting hop's r²SCAN height, length and mass. That leaves out the entropy and the number of equivalent hops, which can add two or more decades, and an error of 0.1 eV is 0.75 decades at 400 °C.", "one pair's passages over the highest saddle": {"100 °C": {"r²SCAN": -50.7, "PBEsol": -47.1, "RPBE": -40.8, "optB86b-vdW": -42.9}, "400 °C": {"r²SCAN": -22.5, "PBEsol": -20.5, "RPBE": -17.0, "optB86b-vdW": -18.2}, "800 °C": {"r²SCAN": -9.4, "PBEsol": -8.1, "RPBE": -5.9, "optB86b-vdW": -6.7}}}, "the lowest form, in r²SCAN": {"form": "The guest is on a site of Ni, 0.08 Å from its centre. Empty site: Ni (3.7 Å from the guest).", "guest's nearest atoms' distances, Å": {"Si": [2.42, 2.42, 2.42, 2.42, 2.42, 2.42, 2.43, 2.43]}, "guest's Bader charge, e": -1.83, "guest's Bader volume, Å³": 21.4, "guest's moment, μB": 0.0, "relaxation volume, Å³": -1.0, "atoms around the guest (x y z from it, Å)": "Si 1.40 1.39 1.39; Si -1.40 1.39 1.39; Si 1.39 1.35 -1.44; Si 1.39 -1.44 1.35; Si -1.39 1.35 -1.44; Si -1.39 -1.44 1.35; Si -1.37 -1.42 -1.42; Si 1.37 -1.42 -1.42"}, "the highest saddle, in r²SCAN": {"on a hop in which": "the guest moves 2.0 Å", "guest's nearest atoms' distances, Å": {"Si": [2.23, 2.29, 2.29, 2.38, 2.59], "Ni": [2.66, 2.66]}, "guest's Bader charge, e": -1.85, "guest's Bader volume, Å³": 22.2, "guest's moment, μB": 0.0, "relaxation volume, Å³": 12.5, "atoms around the guest (x y z from it, Å)": "Si 2.22 0.15 0.15; Si 0.39 -1.23 1.89; Si 0.39 1.90 -1.23; Si 0.25 1.67 1.67; Si -2.15 -1.02 -1.02; Ni -0.95 -2.45 0.42; Ni -0.95 0.42 -2.45; Si -2.30 -1.04 1.70; Si -2.30 1.70 -1.04; Ni -0.98 0.29 3.12; Ni -0.98 3.12 0.29; Si -2.28 1.68 1.68"}, "path": {"about": "Energies here are r²SCAN's with the quicker settings, over form A, which is the lowest with the final ones. These hops can be repeated without end, and each round advances the guest by 1.9 Å along [1 0 1] on average.", "forms": {"A": {"energy, eV": 0.0, "form": "The guest is on a site of Ni, 0.08 Å from its centre. Empty site: Ni (3.7 Å from the guest)."}, "B": {"energy, eV": 1.05, "form": "The guest is on a site of Ni, 0.08 Å from its centre. Empty or shared site: Si (2.4 Å from the guest). An atom of Si (3.8 Å from the guest) stands on a site of Ni."}, "C": {"energy, eV": 1.95, "form": "The guest is on a site of Si, 0.1 Å from its centre. Empty or shared site: Ni (2.3 Å from the guest). An atom of Si (2.3 Å from the guest) stands on a site of Ni."}, "D": {"energy, eV": 4.25, "form": "The guest lies off the sites, 2.03 Å from the nearest. Empty or shared sites: Si (2.0 Å from the guest), Ni (4.3 Å from the guest). An atom of Si (2.3 Å from the guest) stands on a site of Ni."}, "E": {"energy, eV": 3.81, "form": "The guest lies off the sites, 2.07 Å from the nearest. Empty or shared sites: Si (2.1 Å from the guest), Ni (2.3 Å from the guest), Si (4.1 Å from the guest). An atom of Si (4.0 Å from the guest) stands on a site of Ni. An atom of Si (2.4 Å from the guest) lies off the sites, 2.41 Å from an atom of Si."}, "F": {"energy, eV": 2.66, "form": "The guest is on a site of Ni, 0.18 Å from its centre. Empty or shared sites: Ni (3.6 Å from the guest), Ni (3.7 Å from the guest). An atom of Ni (2.7 Å from the guest) lies off the sites, 2.21 Å from an atom of Si."}}, "hops": [{"from": "A", "to": "B", "in which": "an atom of Si moves 2.12 Å", "top, eV": 1.35}, {"from": "B", "to": "C", "in which": "the guest moves 2.42 Å", "top, eV": 3.37}, {"from": "C", "to": "D", "in which": "the guest moves 2.0 Å", "top, eV": 4.74}, {"from": "D", "to": "E", "in which": "an atom of Si moves 1.69 Å", "top, eV": 4.45}, {"from": "E", "to": "C", "in which": "the guest moves 2.17 Å and an atom of Si moves 1.23 Å", "top, eV": 4.36}, {"from": "C", "to": "B", "in which": "the guest moves 2.42 Å", "top, eV": 3.37}, {"from": "B", "to": "A", "in which": "an atom of Si moves 2.12 Å", "top, eV": 1.35}, {"from": "A", "to": "F", "in which": "an atom of Ni moves 2.38 Å", "top, eV": 3.19}, {"from": "F", "to": "A", "in which": "an atom of Ni moves 2.8 Å", "top, eV": 3.19}]}, "run_times": ["r²SCAN relaxation of the perfect supercell, in our DFT code (192 atoms): 103 s on 16 vCPUs (AMD EPYC).", "r²SCAN single points at the full cutoff, on the fine mesh with a search for lower electronic states, and on the coarse mesh, in our DFT code, 8 runs (191 to 192 atoms): 67 to 89 s each on one H100.", "single points in PBEsol, RPBE, optB86b-vdW, in our DFT code, 4 runs (191 to 192 atoms): 13 to 44 s each on one H100.", "relaxations of a reference crystal or molecule in each functional, in our DFT code, 8 runs (1 to 8 atoms): 11 to 32 s each on 8 vCPUs (AMD EPYC, AMD EPYC 9755, Intel Xeon Platinum 8488C).", "a search for forms and paths with the learned potential PET-MAD-S 1.6, which only proposes structures (191 atoms): 3,845 s on 16 vCPUs (AMD EPYC).", "a stretch of the search for the lowest path, which is many r²SCAN relaxations and elastic bands, in our DFT code (191 atoms): 665 s on one H100.", "a search for single sites' forms with the learned potential PET-MAD-S 1.6, which only proposes structures, 2 runs (191 to 192 atoms): 155 to 350 s each on 8 vCPUs (AMD EPYC).", "r²SCAN relaxations of one site, in our DFT code, 2 runs (191 to 192 atoms): 213 to 324 s each on 8 vCPUs (AMD EPYC, AMD EPYC 9755)."]}